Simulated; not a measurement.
{"step": "SiBr3CH3* → SiBr2CH3* + Br*", "face": "C54-TiSi₂(131)", "about": "Part of a network of reactions for the thermal atomic layer deposition of TiSi2 on itself. The slab was cut from the crystal at rev-vdW-DF2's lattice (a = 4.805, b = 8.267, c = 8.541 Å), and is 7.5 Å thick, with its lowest 50% of atoms held and Si and Ti outermost. In rev-vdW-DF2 its surface energy is 10% above that of the lowest face that was tried, (111), at chemical potentials midway between those of the film's equilibria with its two neighbouring solids. In rev-vdW-DF2's tests of this slab with Cl, CO and an adatom, a finer k-mesh than the energies' moved an energy of adsorption by up to 0.01 eV (0.8%), a wider cell (where the site was the same) by 0.008 eV (0.5%), and more held layers by 0.01 eV (0.7%), where the percentages are of those energies' mean size. By rev-vdW-DF2's static energies this ending would take up more Si even at the film's Si-poor limit, so a lone fragment here binds to a face that would probably be partly covered. The film is taken to be this form of the crystal, though it may grow in another, or be amorphous.", "method": "Plane-wave PAW DFT in our DFT code. rev-vdW-DF2 made the structures and vibrations, from starts that learned potentials proposed, and r²SCAN+rVV10, optB88-vdW and RPBE are single points on those structures. optB88-vdW is close kin to rev-vdW-DF2, so their agreement shows little, and RPBE has no dispersion, so it binds large fragments too weakly. A star marks what is adsorbed. Each fragment is alone in its cell on a clean face, where a film that grows is crowded and rough. Energies are electronic, with no zero-point energy unless they say so. The slab is Ti24Si48, with its lowest 36 atoms held, in a cell of 1.11 nm² by 27.5 Å, with a dipole correction. Its k-mesh is 2×2 shifted for structures and 3×3 shifted for energies, which are extrapolated from a Gaussian smearing of 0.2 eV. Each energy had a search for lower electronic states. rev-vdW-DF2's also tested for a magnet, and the other methods have spin only where it found one. Wavenumbers are with the slab held still, so by the reduced mass the stretch of a bond to one of its atoms is too low, by up to about half where that atom is much the lighter. Reactants and products are each at their lowest found, and apart, from runs that aren't among those timed here. For a metal complex that any cycle doses, a whole silane, H2, O2, O3 and N2O, that is only among the forms in which it lands from the gas. Free molecules and solids were relaxed in rev-vdW-DF2 too, in cells and meshes of their own, and each method has one cutoff for them and the slab. Atoms count as bonded within 1.22 times the sum of their covalent radii plus 0.1 Å, and hollows of different stacking aren't told apart.", "search": "The learned potential PET-MAD began 18 scans and 40 guesses with the bonds half made, and refined the lowest, which it also tried at 24 other places. Another learned potential climbed from 32 copies of the lowest tops. DFT tried 4 of the lowest paths, and a lower one may exist. Moves between sites and conformers are taken to be faster than the step. One calculator jumped between all these structures, which is the likely cause of any warning on its trajectory's energy.", "known_errors": ["Against 15 barriers of small molecules on Ru, Rh, Ir and NiAl, derived from measurements (three are those of functionals that match molecular beams, one of them RPBE), the mean absolute error was 0.41 eV (46% of the mean size) in rev-vdW-DF2, 0.50 (55%) in r²SCAN+rVV10, 0.35 (39%) in optB88-vdW and 0.16 (18%) in RPBE. On average rev-vdW-DF2 put the 7 from the gas 0.56 eV (77%) too low, the 5 splittings on the surface 0.29 eV (31%) too low and the 3 recombinations 0.28 eV (22%) too high. In rev-vdW-DF2, 29 differences between them of over 0.2 eV (0.87 on average) were 58% off, and 86% had the right sign. So rev-vdW-DF2 missed our pass mark (0.2 eV and 25%, with differences under 50% off and 85% right in sign). RPBE met it. Trends between faces are barely tested. No measured case had a halogen, a precursor or a large ligand, or was on Mo or a silicide.", "A random 162 steps were searched again on PET-MAD alone, about three times as hard and from another seed. In rev-vdW-DF2 its top was over 0.1 eV lower (about 14% of a typical barrier) in 24, and that much higher in 11. Only 10 of the lower ones were converged saddles that lead to the products, and those were at most 0.5 eV lower.", "As a test of the program alone, VASP made r²SCAN+rVV10 single points on the same structures for 1099 steps of smaller fragments without spin. Its barriers differed from our DFT code's by a mean 0.004 eV (0.6% of their mean size), and by at most 0.03."], "outcome": "The top is a saddle that was converged on DFT's forces, with a negative curvature along its mode. DFT relaxations from its two sides gave the structures before and after it. Those could stop at 0.05 eV/Å, so either may be a shelf and no true minimum.", "top_above_the_reactants_eV": {"rev-vdW-DF2": 0.11, "r²SCAN+rVV10": 0.15, "optB88-vdW": 0.07, "RPBE": 0.13, "range": "0.08 eV, 70% of their mean size (0.08 eV without RPBE)"}, "top_above_the_free_molecule_eV": {"rev-vdW-DF2": -1.05, "r²SCAN+rVV10": -1.03, "optB88-vdW": -1.18, "RPBE": 0.05, "range": "1.23 eV, 149% of their mean size (0.15 eV without RPBE)", "signs": "differ, but only by RPBE's"}, "reaction_energy_eV": {"rev-vdW-DF2": -2.37, "r²SCAN+rVV10": -2.31, "optB88-vdW": -2.33, "RPBE": -2.02, "range": "0.35 eV, 16% of their mean size (0.06 eV without RPBE)", "signs": "agree"}, "rates": {"about": "By transition-state theory, at kT/h over the highest in free energy of the top and the two sides, with no tunnelling, diffusion or count of equivalent paths. Where two fragments meet, a constant is per site, and is to be multiplied by both coverages. The adsorbate's atoms vibrate harmonically on a rigid slab, with imaginary modes and those under 50 cm⁻¹ raised to that, which understates the entropy of what is loosely bound.", "°C": [200, 300, 400], "forward": {"rev-vdW-DF2_zero_point_change_to_the_top_eV": -0.03, "rev-vdW-DF2_prefactor_over_the_top_at_300_°C_per_s": "7.9e+12", "log10_rate_constant_per_s": {"rev-vdW-DF2": [12.0, 12.2, 12.3], "r²SCAN+rVV10": [11.5, 11.8, 12.0], "optB88-vdW": [12.4, 12.5, 12.6], "RPBE": [11.8, 12.0, 12.2], "range": [0.9, 0.7, 0.6], "range_without_RPBE": [0.9, 0.7, 0.6]}}, "backward": {"rev-vdW-DF2_zero_point_change_to_the_top_eV": -0.01, "rev-vdW-DF2_prefactor_over_the_top_at_300_°C_per_s": "5.2e+12", "log10_rate_constant_per_s": {"rev-vdW-DF2": [-13.6, -9.0, -5.8], "r²SCAN+rVV10": [-13.5, -8.9, -5.7], "optB88-vdW": [-12.8, -8.3, -5.2], "RPBE": [-10.2, -6.2, -3.3], "range": [3.4, 2.8, 2.5], "range_without_RPBE": [0.8, 0.7, 0.6]}}, "from_the_gas": {"about": "Of an ideal gas that is trapped at every collision, and then either leaves or takes this step, on 15 sites a nm².", "collisions_per_site_and_s_at_10_Pa": [4800.0, 4400.0, 4000.0], "log10_chance_per_collision": {"rev-vdW-DF2": [0.0, 0.0, 0.0], "r²SCAN+rVV10": [0.0, 0.0, 0.0], "optB88-vdW": [0.0, 0.0, 0.0], "RPBE": [-4.6, -4.4, -4.2], "range": [4.6, 4.4, 4.2], "range_without_RPBE": [0.0, 0.0, 0.0]}}}, "in_rev-vdW-DF2": {"apart": {"SiBr3CH3*": "Br to 1 Ti (×2)", "Br*": "Br to 1 Ti", "SiBr2CH3*": "Si to 1 Si and 2 Ti; Br to 1 Ti (×2)"}, "along_the_path": {"before": {"eV_against_the_top_on_the_structures_mesh": -0.11, "parting_Si5–Br6_Å": 2.29, "bonded": "Br to 1 Ti (×2)"}, "top": {"eV_against_the_top_on_the_structures_mesh": 0.0, "parting_Si5–Br6_Å": 2.51, "bonded": "Br to 1 Ti (×2)"}, "after": {"eV_against_the_top_on_the_structures_mesh": -1.28, "parting_Si5–Br6_Å": 3.96, "bonded": "Si to 1 Si and 1 Ti; Br to 1 Ti (×2)"}}, "at_the_top": {"bonds_to_the_slab_Å": {"Br6–Ti(s)": [2.57], "Br8–Ti(s)": [2.58]}, "own_bonds_Å": {"C1–H2": 1.1, "C1–H3": 1.1, "C1–H4": 1.1, "C1–Si5": 1.87, "Si5–Br6": 2.51, "Si5–Br7": 2.25, "Si5–Br8": 2.48}, "bader_charge_e": -0.48, "bader_charges_e": {"C1": -0.73, "H2": 0.03, "H3": 0.04, "H4": 0.04, "Si5": 1.85, "Br6": -0.54, "Br7": -0.63, "Br8": -0.55}, "work_function_eV": {"clean": 4.38, "with_it": 4.53}, "d_band_centre_of_the_bonded_atoms_when_clean_eV": 0.95, "moment_of_the_cell_μB": 0.65, "largest_move_of_a_slab_atom_Å": 0.09, "wavenumbers_cm-1": "43i 18 26 37 42 46 64 108 115 125 130 149 194 265 381 669 739 757 1210 1375 1384 2928 3012 3033", "structure_Å": "C1 0.00 0.00 3.54; H2 0.34 -0.35 2.56; H3 0.87 0.35 4.13; H4 -0.49 -0.84 4.07; Si5 -1.22 1.41 3.37; Br6 -3.34 0.36 2.51; Br7 -1.81 2.08 5.43; Br8 0.18 3.30 2.58; Ti(s) -3.44 -0.23 0.02; Ti(s) 0.20 3.02 0.02"}}, "notes": ["SiBr3CH3* is taken as it lands from the gas, with no full bond from its Si to the slab. A form with one may be much lower, and may be the one in which it lands on another face."], "run_times": ["a search for a fragment's poses with the learned potential PET-MAD (80 atoms): 530 s on 16 vCPUs (AMD EPYC).", "a search for a step's saddles with the learned potential PET-MAD (80 atoms): 1,635 s on 16 vCPUs (AMD EPYC).", "rev-vdW-DF2 search for a saddle and its ends in our DFT code, with the learned potential PET-MAD choosing the steps, 2 runs (80 atoms): 561 to 673 s each on 16 vCPUs (AMD EPYC).", "rev-vdW-DF2 relaxation of a slab in our DFT code (72 atoms): 31 s on 16 vCPUs (AMD EPYC).", "rev-vdW-DF2 single point on a slab in our DFT code, with a search for lower electronic states, 3 runs (72 to 80 atoms): 82 to 1,055 s each on 16 vCPUs (AMD EPYC, Intel Xeon).", "r²SCAN+rVV10 single point on a slab in our DFT code, with a search for lower electronic states, 2 runs (72 to 80 atoms): 293 to 339 s each on 16 vCPUs (AMD EPYC, Intel Xeon).", "optB88-vdW single point on a slab in our DFT code, with a search for lower electronic states, 2 runs (72 to 80 atoms): 39 to 632 s each on 16 vCPUs (AMD EPYC, Intel Xeon).", "RPBE single point on a slab in our DFT code, with a search for lower electronic states, 2 runs (72 to 80 atoms): 40 to 486 s each on 16 vCPUs (AMD EPYC, Intel Xeon).", "searches for saddles and their ends with a learned potential, and not DFT (80 atoms): 26 s on one shared H100.", "rev-vdW-DF2 force constants of an adsorbate by finite differences in our DFT code, 2 runs (80 atoms): 283 to 760 s each on 16 vCPUs (AMD EPYC, Intel Xeon)."]}